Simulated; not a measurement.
{"material": "amorphous Hf₀.₈Si₀.₂O₂ on monolayer WSe₂", "family": "amorphous insulators on monolayer channels", "design": {"channel": "WSe2", "host": "Hf", "guest": "Si", "share": 0.2, "nitrogen": 0}, "what": "one periodic stack of amorphous Hf₀.₈Si₀.₂O₂ and monolayer WSe₂, with two interfaces", "formula": "Hf32W12H8O84Se24Si8", "method": "A stack is periodic, with one perfect trigonal prismatic sheet of 12 formula units between the two faces of a film of the insulator. The film was melted and quenched alone by the learned potential PET-MAD, with every mass set to 25 u, and four hydrogens on each face, which extra anions balance (two H₂O in an oxide). Restraints kept it within 21 Å, the anions apart, and each hydrogen on an anion near its face. That potential, with D3's dispersion, laid the sheet on the film and set the stack's height. Then r²SCAN+rVV10 relaxed its atoms for up to about eight steps at Γ, and r²SCAN at one other k-point lined up the sheet and the film's middle by the potentials at their atoms. The insulator's edges are medians over 6 cells of the glass alone, which PET-MAD quenched and r²SCAN relaxed. They are from PBE0 with 1/ε∞ of exact exchange, in one snapshot of PET-MAD's zero-point and 300 K vibrations. The sheet is cut from the 2H crystal, as r²SCAN+rVV10 relaxes that. Its edges are the free sheet's in HSE06, each moved as spin–orbit coupling moves r²SCAN's. The code is our DFT code, but for the crystal, the spin–orbit shifts and the glass's ε∞, which are VASP's.", "check_against_measurements": {"summary": "This method failed its check, against 20 barriers for holes by photoemission on MoS₂ and WS₂ of one or more layers. A change of insulator was 1.31 eV off (root mean square), where 0.5 was allowed and predicting no change gives 1.28. The values were 1.0 eV off, and the worst, one each of TiO₂ and ZnO, 2.5 eV. Three changes of channel on silica were 0.95 eV off, against 0.57. Six conduction edges by internal photoemission were from 0.4 eV too low to 1.4 eV too high. These figures are from before hydrogen was tethered to the anions in the melt. The channel's gap, which the barrier for electrons subtracts, is unchecked, as are the density, the permittivity and the bonds.", "properties": {}}, "caveats": ["The barriers rest on the dipoles of the film's faces, which the potential and the assumed amount of hydrogen set, and the standard errors leave that out. The potential feels no long-range field, and nothing keeps a film unpolarised. So a stack's barriers are for the film's middle, between faces whose own can differ by 2 eV. An insulator that is grown on a sheet may meet it quite differently, and its screening of the sheet's gap isn't included.", "A stack has a gap if r²SCAN gives it over 0.3 eV at its one k-point. The others are averaged in, and the mean is unsound if they are the majority.", "By our own rule, a cell is partly crystallised if its cations' strongest Bragg peak is over half a perfect crystal's. Glassy ones have 0.15 to 0.4 of it, and some lie between.", "The hybrid's gaps of these glasses can miss those of real films by about 2 eV either way. Silica's is 9.9 eV against a measured 8.9 (Afanas'ev and Stesmans, 2000).", "The quick quench leaves defects in some films, such as molecules of water, or silicon with under four anions."], "this_stack": {"electron_barrier_ev": 1.316, "hole_barrier_ev": 3.519, "r2scan_gap_at_one_k_point_ev": 2.267}, "mean_of_all_stacks": {"electron_barrier_ev": 1.474, "hole_barrier_ev": 3.362, "percent_with_a_gap": 100.0}, "partly_crystallised": false, "strongest_bragg_peak_of_the_cations": 0.278, "closest_pair_across_without_hydrogen": {"atoms": "Se–O", "angstrom": 3.1}, "hydrogens_on_no_anion": 0, "oxygens_with_two_or_more_hydrogens": 0, "silicons_with_under_four_anions": 0, "quench_ps": 14.4, "structure_from_learned_potential": {"lattice_angstrom": [[11.424, 0.0, 0.0], [-5.712, 9.894, 0.0], [0.0, 0.0, 25.638]], "sites_fractional": [["W", 0.1665, 0.6549, 0.0716], ["Se", 0.8346, 0.3202, 0.0086], ["Se", 0.8325, 0.3207, 0.1367], ["W", 0.3329, 0.9877, 0.071], ["Se", 0.9993, 0.6542, 0.0068], ["Se", 0.9999, 0.6553, 0.1367], ["W", 0.1663, 0.1546, 0.0715], ["Se", 0.8331, 0.8214, 0.0065], ["Se", 0.8321, 0.8205, 0.1366], ["W", 0.3322, 0.4877, 0.0712], ["Se", 0.9996, 0.155, 0.0069], ["Se", 0.9997, 0.1537, 0.1369], ["W", 0.499, 0.8218, 0.0709], ["Se", 0.1653, 0.4875, 0.0067], ["Se", 0.1676, 0.4891, 0.1367], ["W", 0.4988, 0.32, 0.0713], ["Se", 0.166, 0.988, 0.0064], ["Se", 0.1667, 0.9881, 0.1363], ["W", 0.6663, 0.6552, 0.0713], ["Se", 0.333, 0.3208, 0.0065], ["Se", 0.3334, 0.3215, 0.1362], ["W", 0.8329, 0.9875, 0.0717], ["Se", 0.4995, 0.6544, 0.0062], ["Se", 0.4985, 0.6555, 0.1351], ["W", 0.6651, 0.1529, 0.0718], ["Se", 0.3323, 0.821, 0.006], ["Se", 0.3333, 0.822, 0.1363], ["W", 0.8338, 0.4885, 0.072], ["Se", 0.5006, 0.1547, 0.0064], ["Se", 0.4988, 0.1536, 0.136], ["W", 0.9995, 0.8215, 0.0716], ["Se", 0.6668, 0.4876, 0.007], ["Se", 0.6654, 0.487, 0.1358], ["W", 0.0014, 0.3215, 0.0725], ["Se", 0.6669, 0.9882, 0.0066], ["Se", 0.6654, 0.987, 0.1365], ["Hf", 0.7376, 0.7413, 0.3995], ["O", 0.6705, 0.6759, 0.5866], ["O", 0.1631, 0.123, 0.6023], ["Hf", 0.535, 0.4957, 0.6399], ["O", 0.7377, 0.0255, 0.8187], ["Hf", 0.2708, 0.0948, 0.4496], ["O", 0.715, 0.2454, 0.4163], ["O", 0.4856, 0.8723, 0.5263], ["O", 0.6288, 0.1126, 0.8925], ["O", 0.9253, 0.8822, 0.6289], ["Si", 0.2131, 0.0535, 0.5616], ["O", 0.2347, 0.4422, 0.4566], ["O", 0.6413, 0.3886, 0.6308], ["Hf", 0.4681, 0.5817, 0.2949], ["Hf", 0.5845, 0.3581, 0.3986], ["Si", 0.5909, 0.1221, 0.4508], ["O", 0.9804, 0.2517, 0.8704], ["O", 0.5326, 0.6768, 0.4169], ["O", 0.6991, 0.8474, 0.6907], ["O", 0.5166, 0.2717, 0.2484], ["O", 0.3462, 0.3907, 0.2695], ["O", 0.5994, 0.6206, 0.2387], ["O", 0.8362, 0.121, 0.725], ["O", 0.5336, 0.102, 0.6022], ["O", 0.9588, 0.6656, 0.6165], ["O", 0.9544, 0.4243, 0.4541], ["O", 0.7555, 0.2514, 0.8075], ["O", 0.788, 0.5066, 0.4024], ["Hf", 0.8958, 0.2122, 0.2969], ["O", 0.7737, 0.4768, 0.7453], ["O", 0.652, 0.7544, 0.3277], ["O", 0.7216, 0.2035, 0.2737], ["Hf", 0.7499, 0.867, 0.6159], ["O", 0.7624, 0.3854, 0.9019], ["Hf", 0.6879, 0.6114, 0.761], ["O", 0.5302, 0.4747, 0.3497], ["Si", 0.8678, 0.191, 0.667], ["O", 0.9337, 0.3241, 0.3597], ["Si", 0.6469, 0.0972, 0.8308], ["O", 0.5503, 0.8748, 0.6138], ["O", 0.0609, 0.6016, 0.2871], ["Hf", 0.0311, 0.7793, 0.7816], ["O", 0.1149, 0.0202, 0.5093], ["O", 0.7611, 0.4445, 0.2952], ["O", 0.319, 0.7505, 0.3973], ["O", 0.6375, 0.1665, 0.5118], ["O", 0.7707, 0.6659, 0.4688], ["O", 0.5045, 0.0227, 0.8016], ["Hf", 0.9589, 0.071, 0.4862], ["Hf", 0.3929, 0.9344, 0.6404], ["O", 0.103, 0.1244, 0.4241], ["Hf", 0.779, 0.9252, 0.7615], ["O", 0.36, 0.16, 0.5341], ["O", 0.4284, 0.8465, 0.7071], ["O", 0.7076, 0.4371, 0.521], ["Si", 0.6419, 0.2872, 0.2837], ["O", 0.0532, 0.334, 0.256], ["O", 0.0326, 0.7302, 0.4934], ["O", 0.4905, 0.416, 0.5632], ["O", 0.196, 0.9381, 0.8012], ["Hf", 0.6469, 0.028, 0.5607], ["O", 0.0648, 0.6398, 0.3814], ["Hf", 0.1124, 0.4415, 0.5104], ["O", 0.9855, 0.085, 0.7837], ["O", 0.6026, 0.744, 0.7772], ["Hf", 0.3981, 0.6903, 0.5754], ["Hf", 0.4681, 0.6901, 0.7146], ["O", 0.0366, 0.8064, 0.7046], ["O", 0.9917, 0.5166, 0.5436], ["O", 0.545, 0.2338, 0.3375], ["O", 0.2333, 0.4869, 0.5738], ["O", 0.4575, 0.6309, 0.6388], ["O", 0.9443, 0.6246, 0.8306], ["O", 0.3531, 0.2639, 0.3914], ["Si", 0.8763, 0.2887, 0.4184], ["Hf", 0.3782, 0.4564, 0.4128], ["O", 0.6492, 0.5051, 0.8245], ["O", 0.2426, 0.6757, 0.5007], ["O", 0.5189, 0.439, 0.4559], ["O", 0.1535, 0.9326, 0.4002], ["O", 0.3654, 0.684, 0.2846], ["O", 0.0298, 0.2678, 0.658], ["O", 0.0283, 0.5413, 0.6932], ["Si", 0.1305, 0.5605, 0.7405], ["O", 0.8601, 0.9214, 0.4222], ["O", 0.042, 0.4273, 0.778], ["O", 0.2202, 0.9242, 0.5856], ["O", 0.1898, 0.0985, 0.3115], ["O", 0.3124, 0.9487, 0.4723], ["Hf", 0.1123, 0.7114, 0.5652], ["Hf", 0.5586, 0.2787, 0.5637], ["O", 0.3408, 0.0119, 0.6965], ["Si", 0.9309, 0.7605, 0.6579], ["Hf", 0.931, 0.2359, 0.797], ["O", 0.7804, 0.6422, 0.6795], ["O", 0.4785, 0.6478, 0.5118], ["O", 0.5244, 0.5351, 0.7173], ["Hf", 0.177, 0.3002, 0.6111], ["O", 0.055, 0.2465, 0.533], ["O", 0.8086, 0.2921, 0.6627], ["O", 0.2687, 0.7399, 0.611], ["Hf", 0.1792, 0.7885, 0.4374], ["Hf", 0.8725, 0.5428, 0.4804], ["O", 0.5672, 0.9772, 0.4343], ["O", 0.7856, 0.9649, 0.5358], ["O", 0.857, 0.801, 0.7777], ["Hf", 0.6074, 0.5747, 0.5171], ["Hf", 0.4513, 0.7794, 0.4569], ["O", 0.7937, 0.0764, 0.6215], ["Hf", 0.3382, 0.92, 0.7609], ["Hf", 0.3737, 0.2568, 0.3051], ["Hf", 0.0334, 0.0046, 0.3608], ["O", 0.2744, 0.5703, 0.729], ["Hf", 0.8352, 0.4741, 0.6733], ["Hf", 0.7841, 0.4485, 0.8275], ["O", 0.1751, 0.7123, 0.7664], ["O", 0.3448, 0.3606, 0.6482], ["O", 0.2887, 0.4953, 0.3526], ["Hf", 0.9047, 0.5957, 0.3367], ["Hf", 0.2248, 0.6218, 0.3367], ["O", 0.4858, 0.1774, 0.4399], ["O", 0.8857, 0.1711, 0.4476], ["O", 0.9171, 0.0624, 0.3199], ["O", 0.8952, 0.7653, 0.3483], ["H", 0.7155, 0.7852, 0.2992], ["H", 0.593, 0.5494, 0.2166], ["H", 0.1423, 0.3425, 0.2553], ["H", 0.0503, 0.5661, 0.2522], ["H", 0.8399, 0.4163, 0.9241], ["H", 0.0428, 0.0709, 0.8072], ["H", 0.9421, 0.1879, 0.8985], ["H", 0.6748, 0.2082, 0.9032]]}, "structure_after_r2scan": {"lattice_angstrom": [[11.424, 0.0, 0.0], [-5.712, 9.894, 0.0], [0.0, 0.0, 25.638]], "sites_fractional": [["W", 0.1426, 0.6056, 0.0751], ["Se", 0.8087, 0.2711, 0.0112], ["Se", 0.8087, 0.2722, 0.1409], ["W", 0.3088, 0.939, 0.0752], ["Se", 0.975, 0.6052, 0.0103], ["Se", 0.976, 0.6058, 0.1404], ["W", 0.1421, 0.1054, 0.0756], ["Se", 0.8085, 0.7725, 0.0102], ["Se", 0.8094, 0.7728, 0.1404], ["W", 0.3083, 0.4384, 0.075], ["Se", 0.9754, 0.106, 0.0106], ["Se", 0.9753, 0.1056, 0.141], ["W", 0.4751, 0.7723, 0.0751], ["Se", 0.1415, 0.4383, 0.0099], ["Se", 0.1435, 0.4401, 0.1404], ["W", 0.4754, 0.2716, 0.0759], ["Se", 0.142, 0.9393, 0.0102], ["Se", 0.1423, 0.9387, 0.1406], ["W", 0.6419, 0.606, 0.0754], ["Se", 0.309, 0.2713, 0.0104], ["Se", 0.3087, 0.2721, 0.1408], ["W", 0.8084, 0.939, 0.0756], ["Se", 0.4753, 0.6055, 0.0099], ["Se", 0.4734, 0.605, 0.1398], ["W", 0.6413, 0.1047, 0.0758], ["Se", 0.3089, 0.7725, 0.0099], ["Se", 0.3087, 0.7724, 0.1404], ["W", 0.8085, 0.4388, 0.0757], ["Se", 0.4759, 0.106, 0.0102], ["Se", 0.4746, 0.1042, 0.1408], ["W", 0.9755, 0.7727, 0.0753], ["Se", 0.6414, 0.4386, 0.0106], ["Se", 0.642, 0.4393, 0.1406], ["W", 0.9761, 0.2728, 0.0759], ["Se", 0.6421, 0.9392, 0.0102], ["Se", 0.6414, 0.9379, 0.1409], ["Hf", 0.7328, 0.7462, 0.3961], ["O", 0.6739, 0.685, 0.5846], ["O", 0.1704, 0.1381, 0.6012], ["Hf", 0.543, 0.509, 0.6395], ["O", 0.7448, 0.0391, 0.8163], ["Hf", 0.2744, 0.1037, 0.4484], ["O", 0.7159, 0.2536, 0.4158], ["O", 0.4879, 0.8816, 0.5263], ["O", 0.6402, 0.1273, 0.8918], ["O", 0.9296, 0.8933, 0.6257], ["Si", 0.2169, 0.066, 0.5604], ["O", 0.238, 0.4602, 0.454], ["O", 0.649, 0.4018, 0.6297], ["Hf", 0.4902, 0.6072, 0.2957], ["Hf", 0.5911, 0.3803, 0.3997], ["Si", 0.5889, 0.1317, 0.4491], ["O", 0.9881, 0.2639, 0.8672], ["O", 0.5322, 0.6909, 0.4194], ["O", 0.7068, 0.8604, 0.6894], ["O", 0.5193, 0.2618, 0.246], ["O", 0.378, 0.41, 0.2754], ["O", 0.6276, 0.6415, 0.2436], ["O", 0.8402, 0.1335, 0.7232], ["O", 0.5385, 0.1132, 0.6019], ["O", 0.9633, 0.6766, 0.6139], ["O", 0.9545, 0.4282, 0.4544], ["O", 0.763, 0.2655, 0.8061], ["O", 0.7993, 0.5119, 0.4], ["Hf", 0.9048, 0.2244, 0.2965], ["O", 0.7928, 0.4993, 0.7443], ["O", 0.654, 0.7938, 0.3306], ["O", 0.7295, 0.214, 0.2761], ["Hf", 0.7536, 0.8776, 0.6139], ["O", 0.7835, 0.3984, 0.9005], ["Hf", 0.6977, 0.6248, 0.7604], ["O", 0.5779, 0.5378, 0.3606], ["Si", 0.8726, 0.2033, 0.6653], ["O", 0.9365, 0.3323, 0.3596], ["Si", 0.6557, 0.1118, 0.8301], ["O", 0.555, 0.8875, 0.6132], ["O", 0.0696, 0.6213, 0.2841], ["Hf", 0.0387, 0.7909, 0.7794], ["O", 0.1191, 0.0319, 0.5081], ["O", 0.7683, 0.459, 0.2891], ["O", 0.3227, 0.7651, 0.3942], ["O", 0.6338, 0.1736, 0.5104], ["O", 0.7616, 0.6627, 0.4648], ["O", 0.512, 0.0365, 0.8011], ["Hf", 0.9606, 0.0769, 0.4833], ["Hf", 0.3991, 0.9446, 0.6399], ["O", 0.1124, 0.1376, 0.4217], ["Hf", 0.7877, 0.9389, 0.7601], ["O", 0.3642, 0.1701, 0.5328], ["O", 0.4351, 0.8574, 0.7063], ["O", 0.7071, 0.4409, 0.5179], ["Si", 0.6506, 0.2992, 0.2818], ["O", 0.0722, 0.3558, 0.2627], ["O", 0.0319, 0.7393, 0.4899], ["O", 0.4933, 0.4247, 0.5638], ["O", 0.2024, 0.9503, 0.7987], ["Hf", 0.6497, 0.0385, 0.5591], ["O", 0.0679, 0.6481, 0.3788], ["Hf", 0.1149, 0.4512, 0.5091], ["O", 0.9923, 0.098, 0.7811], ["O", 0.6123, 0.7579, 0.7765], ["Hf", 0.4028, 0.7005, 0.576], ["Hf", 0.4774, 0.7022, 0.7147], ["O", 0.041, 0.8155, 0.7018], ["O", 0.9961, 0.5296, 0.5419], ["O", 0.5579, 0.2646, 0.3367], ["O", 0.2368, 0.5, 0.5726], ["O", 0.4678, 0.6463, 0.6387], ["O", 0.9565, 0.6411, 0.8304], ["O", 0.37, 0.2936, 0.3812], ["Si", 0.8762, 0.2947, 0.4177], ["Hf", 0.3826, 0.4739, 0.411], ["O", 0.6615, 0.5188, 0.8236], ["O", 0.243, 0.6893, 0.4979], ["O", 0.5022, 0.434, 0.4589], ["O", 0.1601, 0.9448, 0.3974], ["O", 0.3813, 0.7021, 0.2818], ["O", 0.0348, 0.2794, 0.6566], ["O", 0.0399, 0.554, 0.6897], ["Si", 0.1388, 0.5732, 0.7383], ["O", 0.8685, 0.9269, 0.423], ["O", 0.0471, 0.4421, 0.7762], ["O", 0.2215, 0.9355, 0.584], ["O", 0.1868, 0.1004, 0.309], ["O", 0.3102, 0.956, 0.4716], ["Hf", 0.1189, 0.7265, 0.5615], ["Hf", 0.5627, 0.2893, 0.5634], ["O", 0.348, 0.0237, 0.6956], ["Si", 0.9355, 0.7721, 0.6551], ["Hf", 0.9383, 0.2492, 0.7949], ["O", 0.7848, 0.6547, 0.6771], ["O", 0.4766, 0.6546, 0.5125], ["O", 0.5332, 0.5473, 0.717], ["Hf", 0.1829, 0.3149, 0.6097], ["O", 0.0604, 0.2588, 0.5304], ["O", 0.8159, 0.3066, 0.6607], ["O", 0.2728, 0.7525, 0.6085], ["Hf", 0.1787, 0.7969, 0.4335], ["Hf", 0.8747, 0.55, 0.4787], ["O", 0.5643, 0.9861, 0.4336], ["O", 0.7884, 0.9745, 0.5345], ["O", 0.8659, 0.8139, 0.7757], ["Hf", 0.6036, 0.5805, 0.5156], ["Hf", 0.4469, 0.7889, 0.4567], ["O", 0.7977, 0.0883, 0.62], ["Hf", 0.3464, 0.9334, 0.76], ["Hf", 0.3747, 0.2505, 0.3006], ["Hf", 0.0335, 0.0098, 0.3601], ["O", 0.2833, 0.5821, 0.7286], ["Hf", 0.8466, 0.4901, 0.6714], ["Hf", 0.798, 0.4645, 0.8273], ["O", 0.1826, 0.7254, 0.7633], ["O", 0.3499, 0.3782, 0.6476], ["O", 0.3021, 0.5171, 0.3498], ["Hf", 0.9085, 0.6063, 0.3338], ["Hf", 0.236, 0.6401, 0.3316], ["O", 0.4843, 0.1868, 0.4362], ["O", 0.8849, 0.175, 0.4456], ["O", 0.9168, 0.0702, 0.3202], ["O", 0.8958, 0.7738, 0.3472], ["H", 0.7175, 0.8596, 0.3063], ["H", 0.6357, 0.5742, 0.2239], ["H", 0.1586, 0.36, 0.2593], ["H", 0.0566, 0.5924, 0.2481], ["H", 0.845, 0.4452, 0.9286], ["H", 0.0537, 0.0862, 0.8033], ["H", 0.9653, 0.2112, 0.8985], ["H", 0.6932, 0.222, 0.9037]]}, "definitions": "The barrier for holes is the channel's valence edge less the insulator's, and that for electrons is the insulator's conduction edge less the channel's. By our own rule, the glass's valence edge passes over one filled level for every 20 anions, which in oxides usually puts it 0.2 to 0.7 eV under the highest, and with nitrogen can put it further. Its conduction edge passes over up to as many empty levels that are spread over fewer than ten atoms.", "run_times": ["r²SCAN and HSE06 on the channel in our DFT code, 2 runs (3 to 12 atoms): 24 to 45 s each on 16 vCPUs (AMD EPYC, Intel Xeon).", "melt, quench and vibrations of the glass with PET-MAD, 6 runs (105 atoms): 2,193 to 2,435 s each on 4 vCPUs (AMD EPYC).", "r²SCAN relaxation of the glass in our DFT code, 6 runs (105 atoms): 224 to 977 s each on 16 vCPUs (AMD EPYC, Intel Xeon).", "levels of the glass in our DFT code, once with HSE06 and twice with dielectric-dependent PBE0, 6 runs (105 atoms): 405 to 776 s each on 16 vCPUs (AMD EPYC, Intel Xeon).", "melt and quench of the film with PET-MAD, 16 runs (132 atoms): 1,550 to 3,351 s each on 4 vCPUs (AMD EPYC).", "relaxation of the sheet on the film with PET-MAD and D3, 16 runs (168 atoms): 387 to 884 s each on 4 vCPUs (AMD EPYC).", "r²SCAN+rVV10 relaxation of the stack in our DFT code, 15 runs (168 atoms): 100 to 203 s each on 16 vCPUs (AMD EPYC, Intel Xeon).", "r²SCAN+rVV10 relaxation of the stack in our DFT code, with no result as it stopped with an error, 2 runs: 233 to 265 s each on 16 vCPUs (AMD EPYC, Intel Xeon)."]}